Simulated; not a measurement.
{"formula": "Ga(SO4)F", "space_group": "C2/c", "property": "infrared spectrum", "method": {"name": "r²SCAN, from the harmonic vibrations at Γ and the Born charges", "program": "dft", "known_error": "In our tests of r²SCAN on 200 measured infrared and Raman lines of 41 crystals, half of the frequencies were within 1.6% and nine in ten within 7%, soft ones worst, but no intensity was compared with a measurement."}, "notes": ["By symmetry, the optical modes are 8Ag + 10Bg, seen in Raman spectra alone; and 10Au + 11Bu, seen in infrared spectra alone.", "Only a few kinds of bond are examined in naming a mode's motion, so it may also stretch others.", "The lines are at their harmonic, transverse frequencies. Stability away from Γ wasn't calculated. Intensities are areas, averaged over directions and for a mole of the formula as it's written. A relative one has the largest as 100, and is null where symmetry forbids the line. Brackets give the direction of the field that is absorbed. Only the main shares of the kinetic energy are given.", "The remaining notes are on the crystal's structure and ground state.", "The gap in r²SCAN is typically 20 to 30% too narrow, by our tests."], "structure": {"cell": {"a": 7.17, "b": 7.021, "c": 7.179, "beta": 119.77}, "sites": [["Ga", "4c", 0.25, 0.25, 0], ["S", "4e", 0, 0.1336, 0.25], ["O", "8f", 0.0986, 0.261, 0.1606], ["O", "8f", 0.1662, 0.0156, 0.4229], ["F", "4e", 0, 0.6639, 0.25]], "relaxed_in": "r²SCAN", "starting_structure": "a calculated one, made by putting other elements into a structure from the Materials Project or the Crystallography Open Database and relaxing it with the learned potential PET-OMat"}, "values": {"infrared_active_lines": 21, "strongest_line_cm-1": 1142, "its_intensity_km_per_mol": 1234, "total_intensity_km_per_mol": 4453, "highest_polar_longitudinal_frequency_cm-1": 1271, "lines": [{"frequency_cm-1": 103, "symmetry": "Bg", "relative_intensity": null, "raman_active": true, "kinetic_energy": "O 72%, F 16%"}, {"frequency_cm-1": 117, "symmetry": "Bg", "relative_intensity": null, "raman_active": true, "kinetic_energy": "O 61%, F 23%, S 16%", "motion": "shifts SO₄ groups"}, {"frequency_cm-1": 132, "symmetry": "Au (∥ b)", "relative_intensity": 0, "raman_active": false, "kinetic_energy": "O 92%", "motion": "turns SO₄ groups"}, {"frequency_cm-1": 134, "symmetry": "Bu (⊥ b)", "relative_intensity": 0, "raman_active": false, "kinetic_energy": "Ga 64%, O 30%"}, {"frequency_cm-1": 153, "symmetry": "Ag", "relative_intensity": null, "raman_active": true, "kinetic_energy": "O 99%", "motion": "turns SO₄ groups"}, {"frequency_cm-1": 183, "symmetry": "Bu (⊥ b)", "relative_intensity": 3, "raman_active": false, "kinetic_energy": "O 63%, Ga 19%"}, {"frequency_cm-1": 188, "symmetry": "Bu (⊥ b)", "relative_intensity": 11, "raman_active": false, "kinetic_energy": "Ga 47%, O 39%"}, {"frequency_cm-1": 205, "symmetry": "Bg", "relative_intensity": null, "raman_active": true, "kinetic_energy": "O 72%, S 16%"}, {"frequency_cm-1": 214, "symmetry": "Au (∥ b)", "relative_intensity": 8, "raman_active": false, "kinetic_energy": "Ga 77%"}, {"frequency_cm-1": 226, "symmetry": "Bu (⊥ b)", "relative_intensity": 19, "raman_active": false, "kinetic_energy": "F 68%, Ga 26%"}, {"frequency_cm-1": 230, "symmetry": "Au (∥ b)", "relative_intensity": 0, "raman_active": false, "kinetic_energy": "Ga 46%, F 34%, O 15%"}, {"frequency_cm-1": 238, "symmetry": "Ag", "relative_intensity": null, "raman_active": true, "kinetic_energy": "O 60%, S 26%", "motion": "shifts SO₄ groups"}, {"frequency_cm-1": 276, "symmetry": "Bg", "relative_intensity": null, "raman_active": true, "kinetic_energy": "F 49%, O 48%"}, {"frequency_cm-1": 281, "symmetry": "Bu (⊥ b)", "relative_intensity": 5, "raman_active": false, "kinetic_energy": "O 72%, Ga 27%", "motion": "turns SO₄ groups"}, {"frequency_cm-1": 293, "symmetry": "Ag", "relative_intensity": null, "raman_active": true, "kinetic_energy": "F 84%"}, {"frequency_cm-1": 307, "symmetry": "Au (∥ b)", "relative_intensity": 14, "raman_active": false, "kinetic_energy": "Ga 65%, O 24%"}, {"frequency_cm-1": 327, "symmetry": "Bg", "relative_intensity": null, "raman_active": true, "kinetic_energy": "O 76%"}, {"frequency_cm-1": 383, "symmetry": "Au (∥ b)", "relative_intensity": 3, "raman_active": false, "kinetic_energy": "Ga 54%, F 37%", "motion": "stretches Ga–F"}, {"frequency_cm-1": 387, "symmetry": "Bu (⊥ b)", "relative_intensity": 15, "raman_active": false, "kinetic_energy": "O 71%, Ga 22%", "motion": "stretches Ga–O"}, {"frequency_cm-1": 414, "symmetry": "Ag", "relative_intensity": null, "raman_active": true, "kinetic_energy": "O 99%", "motion": "bends SO₄ groups"}, {"frequency_cm-1": 418, "symmetry": "Au (∥ b)", "relative_intensity": 0, "raman_active": false, "kinetic_energy": "O 91%", "motion": "bends SO₄ groups"}, {"frequency_cm-1": 495, "symmetry": "Ag", "relative_intensity": null, "raman_active": true, "kinetic_energy": "O 98%", "motion": "bends SO₄ groups"}, {"frequency_cm-1": 505, "symmetry": "Bg", "relative_intensity": null, "raman_active": true, "kinetic_energy": "F 87%", "motion": "stretches Ga–F"}, {"frequency_cm-1": 518, "symmetry": "Au (∥ b)", "relative_intensity": 3, "raman_active": false, "kinetic_energy": "O 97%", "motion": "bends SO₄ groups"}, {"frequency_cm-1": 535, "symmetry": "Bu (⊥ b)", "relative_intensity": 20, "raman_active": false, "kinetic_energy": "F 85%", "motion": "stretches Ga–F"}, {"frequency_cm-1": 576, "symmetry": "Bu (⊥ b)", "relative_intensity": 2, "raman_active": false, "kinetic_energy": "O 64%, S 31%", "motion": "bends SO₄ groups"}, {"frequency_cm-1": 579, "symmetry": "Bg", "relative_intensity": null, "raman_active": true, "kinetic_energy": "O 72%, S 28%", "motion": "bends SO₄ groups"}, {"frequency_cm-1": 636, "symmetry": "Bu (⊥ b)", "relative_intensity": 4, "raman_active": false, "kinetic_energy": "O 66%, S 29%", "motion": "bends SO₄ groups"}, {"frequency_cm-1": 647, "symmetry": "Ag", "relative_intensity": null, "raman_active": true, "kinetic_energy": "O 77%, S 23%", "motion": "bends SO₄ groups"}, {"frequency_cm-1": 652, "symmetry": "Bg", "relative_intensity": null, "raman_active": true, "kinetic_energy": "O 71%, S 28%", "motion": "bends SO₄ groups"}, {"frequency_cm-1": 660, "symmetry": "Au (∥ b)", "relative_intensity": 2, "raman_active": false, "kinetic_energy": "O 72%, S 24%", "motion": "bends SO₄ groups"}, {"frequency_cm-1": 1071, "symmetry": "Ag", "relative_intensity": null, "raman_active": true, "kinetic_energy": "O 87%", "motion": "stretches S–O"}, {"frequency_cm-1": 1074, "symmetry": "Au (∥ b)", "relative_intensity": 7, "raman_active": false, "kinetic_energy": "O 98%", "motion": "stretches S–O symmetrically"}, {"frequency_cm-1": 1084, "symmetry": "Bg", "relative_intensity": null, "raman_active": true, "kinetic_energy": "O 57%, S 43%", "motion": "stretches S–O antisymmetrically"}, {"frequency_cm-1": 1111, "symmetry": "Ag", "relative_intensity": null, "raman_active": true, "kinetic_energy": "O 70%, S 30%", "motion": "stretches S–O antisymmetrically"}, {"frequency_cm-1": 1122, "symmetry": "Bu (⊥ b)", "relative_intensity": 67, "raman_active": false, "kinetic_energy": "O 62%, S 38%", "motion": "stretches S–O antisymmetrically"}, {"frequency_cm-1": 1142, "symmetry": "Bu (⊥ b)", "relative_intensity": 100, "raman_active": false, "kinetic_energy": "O 57%, S 43%", "motion": "stretches S–O antisymmetrically"}, {"frequency_cm-1": 1155, "symmetry": "Au (∥ b)", "relative_intensity": 77, "raman_active": false, "kinetic_energy": "O 59%, S 41%", "motion": "stretches S–O antisymmetrically"}, {"frequency_cm-1": 1209, "symmetry": "Bg", "relative_intensity": null, "raman_active": true, "kinetic_energy": "O 59%, S 40%", "motion": "stretches S–O antisymmetrically"}]}, "ground_state": {"method": "r²SCAN", "program": "dft", "energy_above_hull_meV_per_atom": 0, "magnetic_order": "none"}, "notes_on_the_results": {"notes": ["The Born charges, as means over directions and each element's atoms, are 3.54 for Ga, 3.83 for S, −1.55 for O and −1.17 for F. A line's dipole needn't follow from the mean Born charges, since their principal values run from 2.84 to 4.13 for Ga, from −2.90 to −0.85 for O and from −1.82 to −0.82 for F."]}, "run_times": {"this_property": ["r²SCAN DFPT Γ-point phonons, permittivity and Born charges with their ground state (14 atoms, 72 k-points, further k-points of its own for the field's response): 22 s on 16 vCPUs (AMD EPYC)."]}}